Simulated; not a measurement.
{"formula": "Mg3Pd2In4", "space_group": "C2/m", "property": "Bader charges", "method": {"name": "r²SCAN, with Bader's analysis of the density", "program": "our DFT code", "known_error": "In our tests on over 100 crystals, our DFT code's and VASP's mean charges of an element differed by 0.01 e in the median, and by about 0.3 e at most, in perchlorates, where our DFT code's match a calculation with all the electrons."}, "notes": ["Sites are numbered by element in the order of the structure's list, and are given only where an element's atoms differ by 0.05 e or more.", "A Bader charge is not an oxidation state: in a salt it's usually smaller, and in an alloy it also counts how the atoms share the space.", "Our own script averages the atoms' charges, and gives any maximum of the density on a bond between two like atoms of a non-metal or metalloid to those atoms.", "Electrons between the atoms, as in an electride, count as an atom's unless the density has a maximum there."], "values": {"mean_charges_e": {"Mg": 1.43, "Pd": -1.53, "In": -0.31}, "charges_of_unlike_sites_e": {"Mg1": 1.56, "Mg2": 1.37, "In1": -0.24, "In2": -0.37}, "mean_basin_volumes_Å3": {"Mg": 8.1, "Pd": 26.6, "In": 28.3}}, "structure": {"cell": {"a": 13.83, "b": 4.421, "c": 7.094, "beta": 118.46}, "sites": [["Mg", "2a", 0, 0, 0], ["Mg", "4i", 0.1102, 0, 0.7209], ["Pd", "4i", 0.3691, 0, 0.0022], ["In", "4i", 0.2397, 0, 0.2266], ["In", "4i", 0.42, 0, 0.6594]], "relaxed_in": "r²SCAN", "starting_structure": "a calculated one from the Alexandria database"}, "ground_state": {"method": "r²SCAN", "program": "our DFT code", "energy_above_hull_meV_per_atom": 61, "magnetic_order": "none"}, "run_times": {"this_property": ["Our DFT code, r²SCAN single point with Bader charges (9 atoms, 480 k-points): 16 s on 16 vCPUs (Intel Xeon)."]}}